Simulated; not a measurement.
{"formula": "Cu2MgSiSe4", "space_group": "Pmn2_1", "property": "Seebeck coefficient against doping and temperature", "of": {"carriers": "holes"}, "method": {"name": "Boltzmann equation at a constant relaxation time, on r²SCAN's bands with spin–orbit coupling", "program": "The DFT code and BoltzTraP2 26.3.1"}, "notes": ["BoltzTraP2 interpolated the bands from 113 k-points that symmetry leaves distinct, and misses further points near the edges by about 2 meV.", "Each mass is that of one parabolic band with as many holes and the same conductivity or Seebeck coefficient.", "The values without an axis are for grains of all orientations side by side.", "While one sign of carrier conducts, the coefficient depends on how the relaxation time changes with energy, and not on its length. The second set of values has scattering in proportion to the density of states, which in doped crystals missed measurements by more, nearly always falling short, and sometimes had the wrong sign.", "Doping only moves the Fermi level in the static crystal's bands, which is crude at 10²¹ per cm³. Phonon drag and polarons are left out, and whether the crystal can be so doped or so heated isn't calculated.", "The remaining notes are on the crystal's structure and ground state.", "r²SCAN puts Cu's and Ag's filled d levels too high, so such a compound's gap is typically 0.6 to 1.1 eV too narrow, and can close."], "caution": "Some of these results are doubtful; see the notes after them.", "structure": {"cell": {"a": 7.955, "b": 6.782, "c": 6.514}, "sites": [["Cu", "4b", 0.2474, 0.177, 0], ["Mg", "2a", 0, 0.3461, 0.4889], ["Si", "2a", 0, 0.6764, 0.9913], ["Se", "2a", 0, 0.3533, 0.8868], ["Se", "2a", 0, 0.6967, 0.344], ["Se", "4b", 0.2315, 0.8409, 0.8678]], "relaxed_in": "r²SCAN", "starting_structure": "a measured one from the Crystallography Open Database"}, "values": {"net_doping_per_cm3": [1e+18, 1e+19, 1e+20, 1e+21], "seebeck_coefficient_microvolt_per_K": {"300 K": [503, 309, 143, 63], "600 K": [634, 437, 252, 123], "900 K": [716, 520, 327, 164]}, "seebeck_coefficient_with_scattering_by_density_of_states_microvolt_per_K": {"300 K": [425, 232, 72, 4], "600 K": [535, 338, 153, 30], "900 K": [574, 410, 218, 63]}, "seebeck_coefficient_by_axis_microvolt_per_K": {"a": {"300 K": [497, 303, 138, 59], "600 K": [626, 429, 245, 116], "900 K": [707, 510, 318, 155]}, "b": {"300 K": [507, 312, 137, 73], "600 K": [632, 436, 251, 146], "900 K": [730, 537, 346, 195]}, "c": {"300 K": [528, 334, 168, 71], "600 K": [663, 466, 278, 130], "900 K": [736, 540, 346, 172]}}, "conductivity_over_relaxation_time_1e18_per_ohm_m_s": {"300 K": [0.032, 0.31, 2.7, 17], "600 K": [0.023, 0.23, 2.1, 16], "900 K": [0.018, 0.18, 1.7, 14]}, "conductivity_over_relaxation_time_by_axis_1e18_per_ohm_m_s": {"a": {"300 K": [0.069, 0.67, 5.6, 33], "600 K": [0.047, 0.47, 4.3, 31], "900 K": [0.035, 0.35, 3.4, 27]}, "b": {"300 K": [0.011, 0.11, 0.96, 4.9], "600 K": [0.0078, 0.078, 0.72, 5.3], "900 K": [0.0063, 0.062, 0.61, 5.2]}, "c": {"300 K": [0.015, 0.15, 1.4, 13], "600 K": [0.013, 0.13, 1.3, 12], "900 K": [0.012, 0.12, 1.2, 10]}}, "undoped_seebeck_coefficient_microvolt_per_K": {"900 K": -561}, "undoped_seebeck_coefficient_with_scattering_by_density_of_states_microvolt_per_K": {"900 K": -733}, "undoped_seebeck_coefficient_by_axis_microvolt_per_K": {"a": {"900 K": -406}, "b": {"900 K": -697}, "c": {"900 K": -642}}, "undoped_conductivity_over_relaxation_time_1e18_per_ohm_m_s": {"900 K": 0.0015}, "undoped_conductivity_over_relaxation_time_by_axis_1e18_per_ohm_m_s": {"a": {"900 K": 0.0018}, "b": {"900 K": 0.0012}, "c": {"900 K": 0.0015}}, "undoped_carriers_of_each_sign_per_cm3": {"900 K": 1.2e+16}, "fermi_level_below_the_valence_band_top_eV": {"300 K": [-0.09, -0.02, 0.05, 0.21], "600 K": [-0.25, -0.13, 0.0, 0.18], "900 K": [-0.44, -0.26, -0.08, 0.14]}, "conductivity_mass_in_electron_masses": {"300 K": [0.89, 0.91, 1.1, 1.7], "600 K": [1.2, 1.2, 1.3, 1.8], "900 K": [1.6, 1.6, 1.7, 2.0]}, "seebeck_mass_in_electron_masses": {"300 K": [1.1, 1.1, 1.2, 2.2], "600 K": [1.5, 1.5, 1.6, 2.3], "900 K": [1.9, 1.9, 2.0, 2.3]}, "highest_power_factor_over_relaxation_time_1e10_W_per_m_K2_s": {"300 K": 6.8, "600 K": 24, "900 K": 38}, "doping_at_that_power_factor_per_cm3": {"300 K": 1e+21, "600 K": 1e+21, "900 K": 1e+21}, "seebeck_coefficient_at_that_power_factor_microvolt_per_K": {"300 K": 63, "600 K": 123, "900 K": 164}, "with_a_coefficient_of_at_least_100_microvolt_per_K": {"highest_power_factor_over_relaxation_time_1e10_W_per_m_K2_s": {"300 K": 5.7}, "doping_at_that_power_factor_per_cm3": {"300 K": 3e+20}, "seebeck_coefficient_at_that_power_factor_microvolt_per_K": {"300 K": 100}}, "gap_of_these_bands_eV": 1.33}, "ground_state": {"method": "r²SCAN", "program": "dft", "energy_above_hull_meV_per_atom": 14, "magnetic_order": "none"}, "notes_on_the_results": {"notes": ["The bands have a gap of 1.33 eV, against a gap of 1.34 eV without spin–orbit coupling.", "Within 0.3 eV of their top, the valence bands have maxima at Γ (one valley), at Γ (one valley, 0.17 eV lower), at Γ (one valley, 0.21 eV lower) and at Γ (one valley, 0.25 eV lower).", "At 900 K and light doping, the undoped crystal's own electrons and holes shrink the second set's values, which then hang on the gap.", "The undoped values hang on the gap, and the coefficient above all on the assumption that electrons and holes have the same relaxation time. At 900 K they hold only for a perfect crystal, since a real one's defects can outnumber so few carriers. At 300 and 600 K the gap is too wide for the sums to give them.", "The highest power factor is sought among the dopings of 10¹⁷ to 10²¹ per cm³ that give the coefficient the carriers' own sign, and leave the Fermi level within 0.5 eV of the gap. At 300, 600 and 900 K it is still rising at one of those limits. At 300 K its coefficient is under 100 μV/K in size, so the carriers' own conduction of heat would leave a poor thermoelectric."], "on_the_method": {"known_error": "In our only tests with gaps over 1 eV in r²SCAN, on three oxides and TiCoSb, whose gaps reach 2.2 eV, it fell short of all 14 measured coefficients, typically by a third."}}, "run_times": {"this_property": ["r²SCAN+SOC single point with band energies, 4 runs (16 atoms, 36 k-points): from 32 s (bands at 4 k-points) to 88 s (bands at 75 k-points) on 16 vCPUs (AMD EPYC), summing to 3.9 min.", "BoltzTraP2, band interpolation and Boltzmann transport (16 atoms, 24 bands, 113 irreducible k-points): 11 s on 4 vCPUs (AMD EPYC).", "BoltzTraP2, band interpolation and search for valleys (16 atoms, 24 bands, 113 irreducible k-points): 7 s on 4 vCPUs (AMD EPYC).", "Together these used 63 vCPU-minutes."]}}